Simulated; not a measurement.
{"material": "amorphous Ti₀.₈Ga₀.₂O₁.₉ on InGaAs₂", "family": "amorphous insulators on silicon, germanium and other cubic channels", "design": {"channel": "InGaAs2", "host": "Ti", "guest": "Ga", "share": 0.2, "nitrogen": 0}, "what": "one periodic stack of amorphous Ti₀.₈Ga₀.₂O₁.₉ and InGaAs₂(001), with two interfaces", "formula": "Ga34In24Ti40As40O107", "method": "A stack is periodic, with two abrupt interfaces on InGaAs₂(001), and has no native oxide, interlayer, hydrogen or fixed charge. Both of the channel's faces end in Ga and In. The insulator has just enough extra anions to take the electrons of the faces' cut bonds. The channel is an unstrained, ordered cell of eight atoms, and not a random alloy. The insulator was melted and quenched between the faces by the learned potential PET-MAD, with every mass set to 25 u, under restraints that keep the channel whole, its back bonds free of anions, the anions apart and the film unpolarised. Then r²SCAN relaxed it for up to about eight steps at one k-point, with the channel's inner planes held, and lined up the two sides by the potentials at their atoms. The insulator's edges are medians over 6 cells of the glass alone, which PET-MAD quenched and r²SCAN relaxed. They are from PBE0 with 1/ε∞ of exact exchange, in one snapshot of PET-MAD's zero-point and 300 K vibrations. The channel's edges are HSE06's at r²SCAN's lattice, with the valence edge raised as spin–orbit coupling raises r²SCAN's. The code is our DFT code, but for the channel's lattice and spin–orbit shift and the glass's ε∞, which are VASP's.", "check_against_measurements": {"summary": "This method failed its check, against internal photoemission from one group on 12 channels and photoemission from seven groups on silicon. Between channels, a change in the insulator's conduction edge over the channel's valence edge was 0.68 eV off (root mean square), where 0.5 was allowed and predicting no change gives 0.70. A change of insulator was 0.69 eV off for electrons, against 0.64, and 0.87 for holes, against 0.92. Without silica, both were about twice as far off as predicting no change. Against internal photoemission, the conduction edges of insulators other than silica lay 0.5 eV too low on silicon, on average, and 0.5 eV too high on germanium. Barriers for holes were 0.7 eV too high on average, and Al₂O₃'s and HfO₂'s on silicon 0.9 to 2.3 eV too high. Nine of the alloy channels weren't compared, SiGe among them. The channel's gap, which the barrier for electrons subtracts, is unchecked, as are the density, the permittivity and the bonds.", "properties": {}}, "caveats": ["The potential feels no long-range field, and it sets where the ions near the interface end up, and so the interface's dipole. Melting eight pairs again in r²SCAN moved their mean barriers by up to 0.7 eV, and the standard errors leave that out.", "A stack has a gap if r²SCAN gives it over 0.3 eV at its one k-point. The others are averaged in, and the mean is unsound if they are the majority.", "By our own rule, a cell is partly crystallised if its cations' strongest Bragg peak is over half a perfect crystal's. Glassy ones have 0.15 to 0.4 of it, and some lie between.", "The hybrid's gaps of these glasses can miss those of real films by about 2 eV either way. Silica's is 9.9 eV against a measured 8.9 (Afanas'ev and Stesmans, 2000)."], "this_stack": {"electron_barrier_ev": 1.565, "hole_barrier_ev": 2.748, "r2scan_gap_at_one_k_point_ev": 1.331}, "mean_of_all_stacks": {"electron_barrier_ev": 1.596, "hole_barrier_ev": 2.717, "percent_with_a_gap": 100.0}, "partly_crystallised": false, "strongest_bragg_peak_of_the_cations": 0.19, "mean_atom_of_the_channel_faces": {"bonds_to_insulator_anions": 2.125, "bonds_to_insulator_cations": 0.125, "bonds_along_the_face": 0.0, "share_with_under_four_bonds": 0.0}, "largest_force_left_ev_angstrom": 0.084, "quench_ps": 14.1, "structure_from_learned_potential": {"lattice_angstrom": [[11.782, 0.0, 0.0], [0.0, 11.782, 0.0], [0.0, 0.0, 32.145]], "sites_fractional": [["Ga", 0.9974, 0.9959, 0.4518], ["In", 0.2003, 0.2212, 0.4611], ["Ga", 0.0147, 0.5052, 0.4608], ["In", 0.2495, 0.7542, 0.4565], ["Ga", 0.5054, 0.0121, 0.4457], ["In", 0.7846, 0.2775, 0.4612], ["Ga", 0.4981, 0.5101, 0.4591], ["In", 0.7615, 0.7689, 0.4626], ["As", 0.1098, 0.3707, 0.4087], ["As", 0.3752, 0.1406, 0.4124], ["As", 0.1174, 0.8748, 0.4093], ["As", 0.3867, 0.6313, 0.4119], ["As", 0.6176, 0.3751, 0.4175], ["As", 0.8832, 0.1307, 0.4118], ["As", 0.6223, 0.8724, 0.4106], ["As", 0.8857, 0.6288, 0.4166], ["Ga", 0.9986, 0.2494, 0.3641], ["In", 0.2534, 0.0044, 0.366], ["Ga", 0.9983, 0.7464, 0.367], ["In", 0.2515, 0.4993, 0.3673], ["Ga", 0.5024, 0.2557, 0.3678], ["In", 0.7518, 0.002, 0.3658], ["Ga", 0.5023, 0.7507, 0.3658], ["In", 0.7499, 0.5026, 0.3694], ["As", 0.1151, 0.125, 0.3207], ["As", 0.385, 0.375, 0.3207], ["As", 0.1151, 0.625, 0.3207], ["As", 0.385, 0.875, 0.3207], ["As", 0.6151, 0.125, 0.3207], ["As", 0.885, 0.375, 0.3207], ["As", 0.6151, 0.625, 0.3207], ["As", 0.885, 0.875, 0.3207], ["Ga", 0.0, 0.0, 0.2749], ["In", 0.25, 0.25, 0.2749], ["Ga", 0.0, 0.5, 0.2749], ["In", 0.25, 0.75, 0.2749], ["Ga", 0.5, 0.0, 0.2749], ["In", 0.75, 0.25, 0.2749], ["Ga", 0.5, 0.5, 0.2749], ["In", 0.75, 0.75, 0.2749], ["As", 0.1151, 0.375, 0.2291], ["As", 0.385, 0.125, 0.2291], ["As", 0.1151, 0.875, 0.2291], ["As", 0.385, 0.625, 0.2291], ["As", 0.6151, 0.375, 0.2291], ["As", 0.885, 0.125, 0.2291], ["As", 0.6151, 0.875, 0.2291], ["As", 0.885, 0.625, 0.2291], ["Ga", 0.0, 0.25, 0.1833], ["In", 0.25, 0.0, 0.1833], ["Ga", 0.0, 0.75, 0.1833], ["In", 0.25, 0.5, 0.1833], ["Ga", 0.5, 0.25, 0.1833], ["In", 0.75, 0.0, 0.1833], ["Ga", 0.5, 0.75, 0.1833], ["In", 0.75, 0.5, 0.1833], ["As", 0.1151, 0.125, 0.1374], ["As", 0.385, 0.375, 0.1374], ["As", 0.1151, 0.625, 0.1374], ["As", 0.385, 0.875, 0.1374], ["As", 0.6151, 0.125, 0.1374], ["As", 0.885, 0.375, 0.1374], ["As", 0.6151, 0.625, 0.1374], ["As", 0.885, 0.875, 0.1374], ["Ga", 0.9921, 0.002, 0.0925], ["In", 0.253, 0.2524, 0.0904], ["Ga", 0.0035, 0.4947, 0.0929], ["In", 0.2516, 0.7532, 0.0898], ["Ga", 0.5046, 0.9973, 0.0906], ["In", 0.7491, 0.2526, 0.0894], ["Ga", 0.5, 0.5007, 0.09], ["In", 0.7488, 0.7554, 0.0912], ["As", 0.1264, 0.3855, 0.0438], ["As", 0.3955, 0.1285, 0.0445], ["As", 0.1027, 0.8763, 0.0486], ["As", 0.4011, 0.6365, 0.0446], ["As", 0.6172, 0.3793, 0.0401], ["As", 0.8814, 0.1229, 0.0439], ["As", 0.633, 0.8929, 0.0423], ["As", 0.8902, 0.6233, 0.0511], ["Ga", 0.0238, 0.2372, 0.0065], ["In", 0.2352, 0.0122, 0.0092], ["Ga", 0.0215, 0.724, 0.0039], ["In", 0.2495, 0.5348, 0.9987], ["Ga", 0.526, 0.2293, 0.9957], ["In", 0.7558, 0.019, 0.984], ["Ga", 0.5434, 0.7444, 0.0002], ["In", 0.7487, 0.5273, 0.0009], ["O", 0.4192, 0.8696, 0.6648], ["O", 0.3844, 0.1145, 0.7429], ["Ti", 0.3297, 0.1626, 0.5694], ["O", 0.1186, 0.1244, 0.8863], ["O", 0.0436, 0.7592, 0.7623], ["Ti", 0.8802, 0.3614, 0.9143], ["Ti", 0.5068, 0.7717, 0.6298], ["Ga", 0.6807, 0.6599, 0.7546], ["O", 0.9269, 0.743, 0.9582], ["O", 0.2656, 0.4876, 0.6402], ["O", 0.3491, 0.8749, 0.7497], ["Ti", 0.1708, 0.1172, 0.6592], ["Ti", 0.0905, 0.6367, 0.7919], ["Ga", 0.5849, 0.5203, 0.682], ["Ti", 0.1014, 0.0949, 0.5448], ["O", 0.4538, 0.8345, 0.5681], ["O", 0.1862, 0.6883, 0.8358], ["Ti", 0.5422, 0.258, 0.6249], ["O", 0.2505, 0.5319, 0.791], ["O", 0.7782, 0.076, 0.6752], ["Ti", 0.2617, 0.0516, 0.8685], ["O", 0.3003, 0.4406, 0.7155], ["Ti", 0.2484, 0.376, 0.7794], ["O", 0.7206, 0.9847, 0.7999], ["O", 0.6398, 0.1487, 0.9653], ["O", 0.3997, 0.3251, 0.7889], ["Ti", 0.9949, 0.3741, 0.5373], ["Ga", 0.6394, 0.0125, 0.6686], ["O", 0.5969, 0.0976, 0.4805], ["O", 0.133, 0.6457, 0.9797], ["Ga", 0.1165, 0.4881, 0.6176], ["O", 0.63, 0.1005, 0.8779], ["O", 0.6829, 0.478, 0.5516], ["O", 0.1485, 0.4108, 0.4928], ["O", 0.2224, 0.7002, 0.6892], ["O", 0.1441, 0.8521, 0.6223], ["Ti", 0.8939, 0.089, 0.7104], ["Ti", 0.7094, 0.8466, 0.5806], ["Ti", 0.3743, 0.3829, 0.9145], ["O", 0.8921, 0.9033, 0.482], ["O", 0.544, 0.1234, 0.6474], ["Ti", 0.6179, 0.1148, 0.5344], ["O", 0.3827, 0.2666, 0.6095], ["Ti", 0.4473, 0.1533, 0.7928], ["O", 0.038, 0.2277, 0.5314], ["O", 0.9108, 0.9447, 0.7273], ["Ti", 0.7736, 0.3575, 0.6722], ["O", 0.2835, 0.7876, 0.5206], ["Ti", 0.3649, 0.8511, 0.9349], ["O", 0.2825, 0.7446, 0.9096], ["Ti", 0.3541, 0.6943, 0.5603], ["O", 0.5253, 0.651, 0.6595], ["Ti", 0.8246, 0.5059, 0.8208], ["O", 0.2422, 0.3122, 0.9115], ["Ti", 0.729, 0.3378, 0.5663], ["O", 0.6085, 0.6042, 0.4826], ["O", 0.1105, 0.0711, 0.483], ["O", 0.1153, 0.3262, 0.7467], ["O", 0.2496, 0.9362, 0.8337], ["O", 0.4571, 0.0742, 0.551], ["O", 0.4136, 0.9243, 0.479], ["O", 0.4735, 0.6086, 0.5492], ["Ti", 0.3358, 0.3686, 0.6649], ["O", 0.1832, 0.1383, 0.6004], ["O", 0.7308, 0.8934, 0.9381], ["O", 0.8641, 0.8354, 0.5897], ["O", 0.0649, 0.6287, 0.5999], ["O", 0.0696, 0.4792, 0.6718], ["O", 0.185, 0.3225, 0.8236], ["O", 0.4764, 0.2694, 0.9426], ["Ti", 0.9079, 0.617, 0.9194], ["Ti", 0.9345, 0.7932, 0.7234], ["O", 0.3523, 0.1453, 0.8387], ["Ti", 0.2642, 0.8174, 0.6564], ["O", 0.9648, 0.5795, 0.812], ["O", 0.4869, 0.9901, 0.8027], ["O", 0.5924, 0.7737, 0.7774], ["Ti", 0.3319, 0.6006, 0.8355], ["O", 0.1189, 0.6393, 0.4754], ["Ga", 0.13, 0.2854, 0.8743], ["O", 0.3156, 0.8709, 0.9855], ["O", 0.5631, 0.9725, 0.7171], ["O", 0.8721, 0.487, 0.9538], ["O", 0.8369, 0.1724, 0.7556], ["O", 0.8483, 0.953, 0.8686], ["O", 0.043, 0.6087, 0.8987], ["Ti", 0.5357, 0.3878, 0.819], ["O", 0.1276, 0.3991, 0.5726], ["O", 0.7335, 0.4984, 0.6638], ["O", 0.4191, 0.7421, 0.8316], ["O", 0.5784, 0.2508, 0.5681], ["O", 0.1255, 0.1298, 0.9806], ["O", 0.2838, 0.251, 0.5268], ["O", 0.3849, 0.4475, 0.4926], ["Ti", 0.6631, 0.7573, 0.9191], ["O", 0.0831, 0.5471, 0.7407], ["O", 0.499, 0.3881, 0.6618], ["O", 0.7424, 0.2291, 0.5228], ["O", 0.8069, 0.7189, 0.7311], ["Ga", 0.0305, 0.1143, 0.9344], ["O", 0.6252, 0.8337, 0.8633], ["O", 0.0463, 0.8526, 0.8965], ["O", 0.518, 0.3368, 0.8713], ["O", 0.2431, 0.5782, 0.5478], ["O", 0.0402, 0.7829, 0.5458], ["Ti", 0.9974, 0.4041, 0.7302], ["O", 0.6305, 0.7132, 0.591], ["Ti", 0.0942, 0.6428, 0.533], ["O", 0.8398, 0.4969, 0.8766], ["O", 0.969, 0.7636, 0.6671], ["O", 0.7278, 0.7562, 0.5261], ["Ti", 0.1928, 0.5488, 0.6983], ["O", 0.0312, 0.1105, 0.6801], ["O", 0.9227, 0.008, 0.9468], ["Ti", 0.6286, 0.6199, 0.5391], ["Ti", 0.3915, 0.9773, 0.7142], ["Ga", 0.6054, 0.9263, 0.7703], ["Ga", 0.1394, 0.7298, 0.8905], ["O", 0.3651, 0.4676, 0.9586], ["Ti", 0.7036, 0.9719, 0.8547], ["Ti", 0.7384, 0.2854, 0.7679], ["O", 0.339, 0.7217, 0.617], ["O", 0.5983, 0.6359, 0.8868], ["Ti", 0.578, 0.6877, 0.8362], ["O", 0.5902, 0.2251, 0.79], ["O", 0.8731, 0.4052, 0.7694], ["Ti", 0.2646, 0.4235, 0.5261], ["O", 0.3418, 0.9935, 0.911], ["O", 0.664, 0.6645, 0.9722], ["O", 0.7053, 0.2972, 0.6242], ["O", 0.917, 0.3259, 0.6892], ["O", 0.9187, 0.3809, 0.482], ["O", 0.3337, 0.5027, 0.8752], ["O", 0.9603, 0.2547, 0.9521], ["Ti", 0.0139, 0.7712, 0.6145], ["O", 0.9853, 0.0134, 0.5573], ["O", 0.7219, 0.6208, 0.8108], ["O", 0.4924, 0.5409, 0.8189], ["O", 0.8131, 0.7269, 0.8958], ["O", 0.246, 0.2444, 0.6741], ["O", 0.6865, 0.986, 0.554], ["O", 0.8809, 0.3626, 0.5745], ["O", 0.2544, 0.0225, 0.5448], ["O", 0.9826, 0.3263, 0.8755], ["O", 0.634, 0.8886, 0.6324], ["Ti", 0.9032, 0.8738, 0.9139], ["Ga", 0.9245, 0.8835, 0.537], ["Ti", 0.6091, 0.221, 0.9099], ["O", 0.687, 0.3154, 0.7166], ["Ti", 0.3779, 0.9313, 0.5325], ["O", 0.6963, 0.3956, 0.8125], ["O", 0.7433, 0.296, 0.9088], ["O", 0.5981, 0.5434, 0.7364], ["Ga", 0.3725, 0.8774, 0.8074], ["O", 0.5125, 0.7994, 0.9457], ["O", 0.2537, 0.9897, 0.6786], ["O", 0.9837, 0.5427, 0.5248]]}, "structure_after_r2scan": {"lattice_angstrom": [[11.782, 0.0, 0.0], [0.0, 11.782, 0.0], [0.0, 0.0, 32.145]], "sites_fractional": [["Ga", 0.9945, 0.9927, 0.4526], ["In", 0.2053, 0.2114, 0.461], ["Ga", 0.0132, 0.4942, 0.4567], ["In", 0.2338, 0.7413, 0.4582], ["Ga", 0.5045, 0.0067, 0.4461], ["In", 0.7791, 0.2757, 0.4623], ["Ga", 0.4868, 0.504, 0.4603], ["In", 0.7623, 0.7672, 0.4633], ["As", 0.1147, 0.3628, 0.409], ["As", 0.3754, 0.1357, 0.4123], ["As", 0.1133, 0.8707, 0.41], ["As", 0.3812, 0.6301, 0.4131], ["As", 0.6116, 0.3718, 0.4185], ["As", 0.8817, 0.1302, 0.413], ["As", 0.6222, 0.8685, 0.4111], ["As", 0.8826, 0.6257, 0.4164], ["Ga", 0.997, 0.2469, 0.3643], ["In", 0.2507, 0.0007, 0.3664], ["Ga", 0.9946, 0.7444, 0.3667], ["In", 0.251, 0.4983, 0.367], ["Ga", 0.501, 0.2535, 0.3675], ["In", 0.7508, 0.001, 0.3663], ["Ga", 0.4999, 0.7487, 0.3662], ["In", 0.7455, 0.4994, 0.3698], ["As", 0.1151, 0.125, 0.3207], ["As", 0.385, 0.375, 0.3207], ["As", 0.1151, 0.625, 0.3207], ["As", 0.385, 0.875, 0.3207], ["As", 0.6151, 0.125, 0.3207], ["As", 0.885, 0.375, 0.3207], ["As", 0.6151, 0.625, 0.3207], ["As", 0.885, 0.875, 0.3207], ["Ga", 0.0, 0.0, 0.2749], ["In", 0.25, 0.25, 0.2749], ["Ga", 0.0, 0.5, 0.2749], ["In", 0.25, 0.75, 0.2749], ["Ga", 0.5, 0.0, 0.2749], ["In", 0.75, 0.25, 0.2749], ["Ga", 0.5, 0.5, 0.2749], ["In", 0.75, 0.75, 0.2749], ["As", 0.1151, 0.375, 0.2291], ["As", 0.385, 0.125, 0.2291], ["As", 0.1151, 0.875, 0.2291], ["As", 0.385, 0.625, 0.2291], ["As", 0.6151, 0.375, 0.2291], ["As", 0.885, 0.125, 0.2291], ["As", 0.6151, 0.875, 0.2291], ["As", 0.885, 0.625, 0.2291], ["Ga", 0.0, 0.25, 0.1833], ["In", 0.25, 0.0, 0.1833], ["Ga", 0.0, 0.75, 0.1833], ["In", 0.25, 0.5, 0.1833], ["Ga", 0.5, 0.25, 0.1833], ["In", 0.75, 0.0, 0.1833], ["Ga", 0.5, 0.75, 0.1833], ["In", 0.75, 0.5, 0.1833], ["As", 0.1151, 0.125, 0.1374], ["As", 0.385, 0.375, 0.1374], ["As", 0.1151, 0.625, 0.1374], ["As", 0.385, 0.875, 0.1374], ["As", 0.6151, 0.125, 0.1374], ["As", 0.885, 0.375, 0.1374], ["As", 0.6151, 0.625, 0.1374], ["As", 0.885, 0.875, 0.1374], ["Ga", 0.9921, 0.0019, 0.0924], ["In", 0.2521, 0.2524, 0.0904], ["Ga", 0.0028, 0.4945, 0.0928], ["In", 0.2508, 0.7533, 0.0898], ["Ga", 0.5036, 0.9969, 0.0907], ["In", 0.7478, 0.253, 0.0897], ["Ga", 0.4994, 0.5, 0.09], ["In", 0.7481, 0.7559, 0.0912], ["As", 0.1222, 0.3824, 0.0435], ["As", 0.3917, 0.1256, 0.0448], ["As", 0.098, 0.8718, 0.0486], ["As", 0.3985, 0.6346, 0.0448], ["As", 0.6131, 0.3759, 0.0402], ["As", 0.8775, 0.1202, 0.0447], ["As", 0.6292, 0.8906, 0.0423], ["As", 0.8867, 0.6205, 0.0512], ["Ga", 0.0185, 0.2334, 0.0067], ["In", 0.2309, 0.0091, 0.0101], ["Ga", 0.017, 0.718, 0.0034], ["In", 0.2463, 0.5305, 0.9997], ["Ga", 0.5217, 0.2248, 0.9962], ["In", 0.7522, 0.0153, 0.9847], ["Ga", 0.5393, 0.7409, 0.0005], ["In", 0.744, 0.5237, 0.0013], ["O", 0.4128, 0.8606, 0.6647], ["O", 0.3794, 0.1066, 0.7425], ["Ti", 0.3225, 0.1553, 0.5688], ["O", 0.1123, 0.116, 0.8872], ["O", 0.0331, 0.7527, 0.7626], ["Ti", 0.8735, 0.3541, 0.9141], ["Ti", 0.5022, 0.7637, 0.6295], ["Ga", 0.6704, 0.6529, 0.7548], ["O", 0.9194, 0.7345, 0.9584], ["O", 0.253, 0.4775, 0.6424], ["O", 0.3431, 0.8669, 0.7489], ["Ti", 0.1652, 0.1074, 0.6588], ["Ti", 0.0799, 0.6303, 0.7919], ["Ga", 0.578, 0.5111, 0.6827], ["Ti", 0.0943, 0.0941, 0.5449], ["O", 0.4427, 0.8294, 0.5705], ["O", 0.1767, 0.6786, 0.836], ["Ti", 0.5319, 0.2502, 0.625], ["O", 0.2438, 0.5216, 0.7915], ["O", 0.7686, 0.077, 0.6759], ["Ti", 0.2521, 0.0414, 0.8669], ["O", 0.2917, 0.4306, 0.7167], ["Ti", 0.2412, 0.366, 0.7801], ["O", 0.7125, 0.977, 0.7997], ["O", 0.6344, 0.1437, 0.9659], ["O", 0.3931, 0.3168, 0.7894], ["Ti", 0.9836, 0.3717, 0.5383], ["Ga", 0.6326, 0.0063, 0.6683], ["O", 0.593, 0.0958, 0.4806], ["O", 0.1328, 0.6447, 0.9802], ["Ga", 0.1035, 0.4781, 0.6198], ["O", 0.6191, 0.0912, 0.8787], ["O", 0.6744, 0.4737, 0.5538], ["O", 0.1306, 0.4136, 0.4961], ["O", 0.2166, 0.6892, 0.6913], ["O", 0.1383, 0.8448, 0.6247], ["Ti", 0.8872, 0.087, 0.7103], ["Ti", 0.7033, 0.8419, 0.58], ["Ti", 0.3675, 0.3758, 0.9153], ["O", 0.892, 0.8983, 0.4837], ["O", 0.5338, 0.1162, 0.6483], ["Ti", 0.6108, 0.111, 0.5345], ["O", 0.3731, 0.259, 0.6098], ["Ti", 0.4401, 0.1439, 0.7926], ["O", 0.023, 0.2235, 0.5325], ["O", 0.9013, 0.943, 0.7276], ["Ti", 0.7646, 0.3432, 0.6738], ["O", 0.2786, 0.7822, 0.5206], ["Ti", 0.358, 0.8451, 0.9338], ["O", 0.2754, 0.7365, 0.9098], ["Ti", 0.3452, 0.6875, 0.5612], ["O", 0.5236, 0.6439, 0.66], ["Ti", 0.8157, 0.4969, 0.8205], ["O", 0.2341, 0.3062, 0.9135], ["Ti", 0.7207, 0.3327, 0.5676], ["O", 0.5976, 0.5967, 0.4837], ["O", 0.1066, 0.0697, 0.4838], ["O", 0.1056, 0.316, 0.748], ["O", 0.2405, 0.9255, 0.8323], ["O", 0.4503, 0.0689, 0.551], ["O", 0.4158, 0.9198, 0.4804], ["O", 0.4654, 0.6034, 0.5509], ["Ti", 0.327, 0.3589, 0.6659], ["O", 0.1776, 0.132, 0.6006], ["O", 0.7254, 0.8843, 0.9405], ["O", 0.8571, 0.8321, 0.5904], ["O", 0.0613, 0.6233, 0.6047], ["O", 0.0572, 0.4669, 0.6741], ["O", 0.1809, 0.313, 0.8249], ["O", 0.471, 0.2637, 0.9433], ["Ti", 0.8988, 0.6095, 0.919], ["Ti", 0.9237, 0.7906, 0.7241], ["O", 0.3433, 0.1366, 0.838], ["Ti", 0.2598, 0.8051, 0.6571], ["O", 0.9553, 0.5741, 0.8129], ["O", 0.4789, 0.9812, 0.803], ["O", 0.583, 0.7659, 0.7785], ["Ti", 0.3233, 0.5916, 0.8356], ["O", 0.1001, 0.6299, 0.4777], ["Ga", 0.1244, 0.2764, 0.8755], ["O", 0.3088, 0.8694, 0.9839], ["O", 0.5573, 0.9638, 0.7169], ["O", 0.8645, 0.4799, 0.9538], ["O", 0.8325, 0.1653, 0.757], ["O", 0.8374, 0.9464, 0.87], ["O", 0.0357, 0.5996, 0.8997], ["Ti", 0.5274, 0.3789, 0.8192], ["O", 0.1173, 0.3915, 0.5746], ["O", 0.7293, 0.4863, 0.6674], ["O", 0.4099, 0.7336, 0.8317], ["O", 0.5692, 0.245, 0.5684], ["O", 0.1181, 0.1241, 0.9816], ["O", 0.2712, 0.2455, 0.5268], ["O", 0.3704, 0.443, 0.4935], ["Ti", 0.6551, 0.7542, 0.9193], ["O", 0.0744, 0.5369, 0.7421], ["O", 0.49, 0.3812, 0.6622], ["O", 0.7352, 0.2265, 0.5236], ["O", 0.7957, 0.7173, 0.7323], ["Ga", 0.0233, 0.1073, 0.9353], ["O", 0.6172, 0.8274, 0.8643], ["O", 0.0388, 0.8438, 0.8969], ["O", 0.5096, 0.3285, 0.8715], ["O", 0.2331, 0.5728, 0.5494], ["O", 0.0346, 0.7748, 0.549], ["Ti", 0.9892, 0.3929, 0.7303], ["O", 0.624, 0.709, 0.591], ["Ti", 0.0788, 0.6305, 0.536], ["O", 0.832, 0.4881, 0.8764], ["O", 0.9593, 0.7588, 0.6687], ["O", 0.7196, 0.7508, 0.5261], ["Ti", 0.1841, 0.5388, 0.6997], ["O", 0.0264, 0.1018, 0.6799], ["O", 0.9168, 0.9994, 0.9479], ["Ti", 0.6212, 0.6148, 0.5393], ["Ti", 0.3857, 0.9699, 0.7134], ["Ga", 0.5976, 0.9179, 0.7702], ["Ga", 0.132, 0.7209, 0.8909], ["O", 0.361, 0.4604, 0.9594], ["Ti", 0.6944, 0.965, 0.8543], ["Ti", 0.7306, 0.2752, 0.769], ["O", 0.3329, 0.7085, 0.6187], ["O", 0.5899, 0.6293, 0.8874], ["Ti", 0.5695, 0.6778, 0.8366], ["O", 0.5837, 0.2146, 0.791], ["O", 0.8645, 0.3983, 0.7698], ["Ti", 0.2512, 0.4186, 0.5275], ["O", 0.3351, 0.9858, 0.9089], ["O", 0.6574, 0.6593, 0.9728], ["O", 0.6936, 0.2903, 0.6253], ["O", 0.9077, 0.3076, 0.6909], ["O", 0.9106, 0.3859, 0.4831], ["O", 0.3261, 0.4956, 0.8759], ["O", 0.9526, 0.2482, 0.9527], ["Ti", 0.0078, 0.7649, 0.6163], ["O", 0.9833, 0.0085, 0.5599], ["O", 0.7126, 0.6123, 0.811], ["O", 0.4851, 0.5326, 0.8199], ["O", 0.8048, 0.721, 0.8959], ["O", 0.2399, 0.2337, 0.6758], ["O", 0.6792, 0.9825, 0.5545], ["O", 0.8712, 0.3551, 0.5768], ["O", 0.2486, 0.0178, 0.5447], ["O", 0.9769, 0.3179, 0.8758], ["O", 0.6286, 0.8822, 0.6327], ["Ti", 0.896, 0.8654, 0.9146], ["Ga", 0.9238, 0.8795, 0.5388], ["Ti", 0.6021, 0.2135, 0.9101], ["O", 0.6759, 0.3045, 0.718], ["Ti", 0.3708, 0.9239, 0.5327], ["O", 0.6884, 0.3864, 0.8131], ["O", 0.7369, 0.2869, 0.9083], ["O", 0.5879, 0.5353, 0.7373], ["Ga", 0.3647, 0.8679, 0.8064], ["O", 0.506, 0.7955, 0.9463], ["O", 0.2492, 0.9827, 0.6785], ["O", 0.9635, 0.5401, 0.5351]]}, "definitions": "The barrier for holes is the channel's valence edge less the insulator's, and that for electrons is the insulator's conduction edge less the channel's. By our own rule, the glass's valence edge passes over one filled level for every 20 anions, which in oxides usually puts it 0.2 to 0.7 eV under the highest, and with nitrogen can put it further. Its conduction edge passes over up to as many empty levels that are spread over fewer than ten atoms.", "run_times": ["r²SCAN and HSE06 on the channel's crystal in our DFT code (8 atoms): 279 s on 16 vCPUs (AMD EPYC).", "melt, quench and vibrations of the glass with PET-MAD, 6 runs (116 atoms): 2,723 to 2,980 s each on 4 vCPUs (AMD EPYC).", "r²SCAN relaxation of the glass in our DFT code, 6 runs (116 atoms): 163 to 1,344 s each on 16 vCPUs (AMD EPYC).", "levels of the glass in our DFT code, once with HSE06 and twice with dielectric-dependent PBE0, 6 runs (116 atoms): 419 to 991 s each on 16 vCPUs (AMD EPYC, Intel Xeon).", "melt and quench of the insulator on the channel with PET-MAD, 10 runs (245 atoms): 1,042 to 2,178 s each on 16 vCPUs (AMD EPYC).", "r²SCAN relaxation of the stack in our DFT code, 10 runs (245 atoms): 203 to 602 s each on 16 vCPUs (AMD EPYC, Intel Xeon)."]}